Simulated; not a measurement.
{"formula": "Sr2Al3O6F", "space_group": "P-1", "property": "band gap", "method": {"name": "HSE06, without phonons or spin–orbit coupling, but for the values that name the coupling", "program": "dft"}, "notes": ["HSE06's band edges were sought on its k-mesh, at points where the ground state's bands lie at or near their edges, and where its own levels pointed to a narrower gap. So a place that symmetry doesn't fix is usually taken from those bands, and is only rough.", "Coordinates of k are in the reciprocal axes of the conventional cell."], "structure": {"cell": {"a": 7.205, "b": 10.507, "c": 10.562, "alpha": 114.32, "beta": 103.05, "gamma": 103.58}, "sites": [["Sr", "2i", 0.1696, 0.4073, 0.3682], ["Sr", "2i", 0.1896, 0.3431, 0.9646], ["Sr", "2i", 0.224, 0.9907, 0.9998], ["Sr", "2i", 0.2409, 0.0371, 0.4076], ["Al", "2i", 0.0219, 0.7584, 0.458], ["Al", "2i", 0.2584, 0.6991, 0.2379], ["Al", "2i", 0.3386, 0.7237, 0.6839], ["Al", "2i", 0.3419, 0.682, 0.9566], ["Al", "2i", 0.3903, 0.0404, 0.7287], ["Al", "2i", 0.4353, 0.4567, 0.7021], ["O", "2i", 0.0566, 0.7388, 0.2935], ["O", "2i", 0.1223, 0.6521, 0.5232], ["O", "2i", 0.1402, 0.9498, 0.5952], ["O", "2i", 0.1779, 0.6504, 0.0485], ["O", "2i", 0.2352, 0.2926, 0.5547], ["O", "2i", 0.2411, 0.7368, 0.8272], ["O", "2i", 0.3205, 0.5555, 0.2573], ["O", "2i", 0.3998, 0.5223, 0.8726], ["O", "2i", 0.4205, 0.1661, 0.9127], ["O", "2i", 0.4531, 0.5899, 0.6402], ["O", "2i", 0.4661, 0.8707, 0.3451], ["O", "2i", 0.4982, 0.9075, 0.7408], ["F", "2i", 0.0324, 0.9514, 0.1548], ["F", "2i", 0.1335, 0.2119, 0.1264]], "relaxed_in": "r²SCAN", "starting_structure": "a guess, made by putting other elements into another crystal's structure, and relaxing or resizing it with learned potentials"}, "values": {"band_gap_eV": 6.21, "gap_type": "indirect, but nearly direct", "valence_top_at": "near k = (−0.55, 0.13, 0.15)", "conduction_bottom_at": "Γ", "least_direct_gap_eV": 6.23, "least_direct_gap_at": "Γ", "band_gap_with_spin_orbit_eV": 6.22}, "ground_state": {"method": "r²SCAN", "program": "dft", "energy_above_hull_meV_per_atom": 0, "band_gap_eV": 5.15, "magnetic_order": "none"}, "notes_on_the_results": {"notes": ["The gap with spin–orbit coupling is HSE06's, plus the 0.01 eV that the coupling adds to the gap in r²SCAN on this structure."], "on_the_method": {"known_error": "In our tests on 19 crystals other than halides to which it gave over 6 eV, HSE06 missed the measured gap, mostly an edge of absorption, by 0.65 eV on average, and was usually too narrow."}}, "run_times": {"this_property": ["HSE06 single point with band energies (48 atoms, 12 k-points, bands at 7 k-points): 40 s on 32 vCPUs (AMD EPYC).", "r²SCAN+SOC single point with band energies (48 atoms, 16 k-points, with a search for the band edges over many further k-points): 42 s on 16 vCPUs (AMD EPYC).", "Together these used 33 vCPU-minutes.", "Of these, the runs added for a study of the band edges with spin–orbit coupling (methods run: r²SCAN+SOC) used 11 vCPU-minutes.", "A calculation may also rest on runs that weren't added for it."]}}